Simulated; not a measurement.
{"formula": "PdSeO4", "space_group": "C2/c", "property": "point defect", "of": {"defect": "interstitial O"}, "method": {"name": "r²SCAN supercell at one k-point, searched from several starting structures in PBEsol, corrected for its size, and set against HSE06's band edges", "program": "VASP 6.6.1, with our DFT code for the band edges and the permittivity, our DFT code for the search for higher spins, and pydefect 0.10.1 for the correction", "known_error": "This sort of defect wasn't checked systematically, but donors' levels deeper than 0.1 eV were 0.4 eV from measured ones on average, and anion vacancies' 0.6 eV; formation energies were 0.5 eV off for Schottky and Frenkel pairs, nearly all in halides, and a like calculation of neutral oxygen vacancies was 0.8 eV off."}, "notes": ["Charges from +2 to −2 were calculated, in a supercell of 48 atoms whose images lie 9.9 Å apart. There, at one mean-value k-point, away from Γ, VASP relaxed 17 defect structures with PBEsol, and then, with r²SCAN, the best at each charge that the defect held. A relaxation stops, often at its first step in the second functional, once it is predicted to gain under 4 meV more in the first or 8 meV in the second, and that gain is counted. One that runs out of steps may have up to 50 meV left. The size correction (after Kumagai and Oba) uses a static permittivity of 4.9 to 6.6 by axis.", "The remaining notes are on the crystal's structure and ground state.", "In our tests on compounds of Rh, Ir, Pd, Pt or Au with oxygen or a halogen, the gap in r²SCAN was typically 30 to 50% narrower than HSE06's, which may itself be too wide."], "caution": "Some of these results are doubtful; see the notes after them.", "values": {"host_band_gap_eV": 3.3, "stable_charges": null, "transition_levels": [{"charges": "0/-1", "above_valence_band_eV": null, "below_conduction_band_eV": null}, {"charges": "-1/-2", "above_valence_band_eV": null, "below_conduction_band_eV": null}], "formation_energy_with_fermi_level_at_valence_band_top_eV": {"0": null, "-1": 3.35, "-2": 6.49}, "formation_energy_with_fermi_level_in_mid_gap_eV": null, "growth_for_these_energies": {"chemical_potentials_from_elements_at_0_K_eV": {"O": -0.14}, "in_equilibrium_with": ["the phases into which the crystal would decompose, in its place", "solid PdO₂ (structure by analogy)", "solid Pd₂O₃ from OQMD"]}, "unpaired_electrons": {"0": 2, "-1": 1, "-2": 0}}, "structure": {"cell": {"a": 7.961, "b": 5.883, "c": 7.925, "beta": 96.81}, "sites": [["Pd", "4c", 0.25, 0.25, 0], ["Se", "4e", 0, 0.0712, 0.25], ["O", "8f", 0.0186, 0.2311, 0.0799], ["O", "8f", 0.1766, 0.0809, 0.7827]], "relaxed_in": "r²SCAN", "starting_structure": "a calculated one from the Materials Project"}, "ground_state": {"method": "r²SCAN", "program": "our DFT code", "energy_above_hull_meV_per_atom": 77, "magnetic_order": "none"}, "notes_on_the_results": {"notes": ["Aligned by the mean electrostatic potential, HSE06's valence-band top lies 0.95 eV below r²SCAN's, and its conduction-band bottom 0.72 eV above r²SCAN's, whose gap is 1.63 eV with the supercell's settings. Unless it is said below, a deep level stays put while those edges move, so its depth changes by that edge's shift.", "It isn't known whether the defect can turn positive.", "At a charge of −2, it has 1 Se at 1.65 Å. At a charge of −1, with one unpaired electron and 85% of the atoms' spin on two O, it has 1 O at 1.31 Å, and one O atom has moved 1.3 Å off its site. At a charge of 0, with two unpaired electrons and 81% of the atoms' spin on two O and one Pd, it has 1 O at 1.29 Å, and one O atom has moved 1.2 Å off its site.", "At a charge of +2 it or the atoms near it can rearrange, but the best such structure that was found seems to miss being stable by 0.36 eV (which isn't settled) where it comes nearest: it has 1 Pd at 1.86 Å and 2 O at 2.15 to 2.25 Å.", "By these energies the crystal can't form from O₂ at 1000 K and 1 bar (−1.10 eV for O), so, of the growths that its competing phases allow, the one that needs the least of that gas is taken, whether or not it is the best. These energies put the crystal 77 meV per atom above its competing phases of other formulas, so it is taken as level with them, which narrows the chemical potentials' range or fixes them. From its element at 0 K, whatever else that would form, it costs 0.14 eV less.", "Where a closed shell's last filled and first empty orbitals lay close in energy and were at least partly localised, our DFT code relaxed it in r²SCAN both without spin and as a triplet. For the charge of +2, where they lay 0.06 eV apart, the triplet puts a hole into the valence band, and so isn't counted as a state of the defect; its total energy is 0.65 eV lower than the closed shell's. With the true, wider gap the defect might hold such a triplet, so the spin at +2 is unsure in r²SCAN. For the charge of 0, where they lay 0.34 eV apart, the triplet was then relaxed in VASP too, and there it lies 0.16 eV lower than the closed shell, and so takes its place. For the charge of −2, where they lay 0.62 eV apart, the triplet puts an electron into the conduction band, and so isn't counted as a state of the defect; its total energy is 0.73 eV higher than the closed shell's. No state with opposed spins and no net moment was sought.", "For the charge of +2 the higher spin is passed over only for how its spread carriers are counted. With the true, wider gap the defect might hold them otherwise than in r²SCAN, and that spin might then be the lower. So the energy at a charge of +2 turns on that, and isn't settled. That leaves the list of stable charges unsettled.", "That near the conduction-band bottom, and at so high a charge, (−1/−2) may not lie in the gap at all, given the error of the correction for the cell's size.", "This method gives each carrier all of its band edge's move from r²SCAN to HSE06, or none of it, though a carrier may really take a part. Carriers that several atoms near the defect share are given none, which may leave the calculated state too low at a charge of +2, +1 and 0. Carriers in a wide orbital are given all of it, which raises the calculated state by 1.0 eV at a charge of +1, and may be too much. So the energy at a charge of +2, +1 or 0 turns on that, and isn't settled. That leaves the list of stable charges and the level (0/−1) unsettled.", "These numbers aren't settled, and are only for information. The charges that came out stable are 0, −1 and −2. With the Fermi level at the valence-band top, the formation energy came out at 2.06 eV at a charge of +2, 2.04 eV at +1 and 1.69 eV at 0. Counted from the valence-band top, the runs put the level (0/−1) at 1.66 eV. In mid-gap the formation energy came out at 1.69 eV.", "With the Fermi level less than 0.06 eV below the conduction-band bottom its energy is below zero, so it would form until it had pushed the Fermi level back. No growth is in equilibrium with so unstable a crystal. Its own atoms' chemical potentials are on average 0.08 eV higher than those that are used, and one element's may be many times that, which would shift the formation energies, but not the levels.", "The level (−1/−2) lies inside r²SCAN's own conduction band, and would leave the gap if it moved with that edge to HSE06's. By this method, the last electron at a charge of −2 is bound hardly more deeply, if at all, than one that traps itself in the perfect crystal, which gains 0.44 eV with its self-interaction avoided. So it may belong or pass to the host, and that charge may not be stable. Each charge's spin was chosen at a k-point that splits degenerate levels, and in PBEsol unless another came close there or a triplet was run as above, so a higher one may be the true one. Only its likeliest places were calculated, so a lower one may have been missed. Only the nearest neighbours are listed, so longer bonds may be left out. In such a compound of Pd, HSE06's gap may be too wide as well as too narrow, and the levels' depths err with it. The edges' error also passes into the formation energies of charged states, and of those with a shallow or localised carrier.", "At one or more charges, the potentials at the distant atoms, on which the correction for the supercell's size is aligned, disagree among themselves. So that correction is unusually uncertain there, and the values that it's likeliest to spoil aren't given.", "The remaining notes are on the crystal's structure and ground state.", "Learned potentials relaxed some other structures of this formula and put them higher, and DFT didn't calculate them, so one may still be lower."]}, "run_times": {"this_property": ["Our DFT code, r²SCAN single point (12 atoms, 48 k-points): 10 s on 4 vCPUs (Intel Xeon Platinum 8488C).", "Our DFT code, HSE06 single point with band energies (12 atoms, 48 k-points, bands at 6 k-points): 73 s on 16 vCPUs (AMD EPYC).", "Our DFT code, r²SCAN single point with band energies (12 atoms, 108 k-points, bands at 4 k-points): 9 s on 4 vCPUs (AMD EPYC).", "Our DFT code, r²SCAN DFPT Γ-point phonons, permittivity and Born charges with their ground state (12 atoms, 96 k-points, further k-points of its own for the field's response): 41 s on 16 vCPUs (Intel Xeon).", "pydefect, finite-size charge corrections, 27 runs: 2 to 4 s each on 4 vCPUs, summing to 75 s.", "Our DFT code, r²SCAN relaxation of a supercell's atoms, to compare its spins, 6 runs (49 atoms, 1 k-point): from 74 s (4 steps) to 14 min (spin-polarised, 7 steps) on 4 vCPUs (Intel Xeon), summing to 27 min.", "Its runs, timed or not, include those on the perfect crystal, and any on an element, but not those behind its hull of competing phases."]}}